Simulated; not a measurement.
{"formula": "Tl3CeF7", "space_group": "Cm", "property": "spin–orbit splittings at the band edges", "method": {"name": "r²SCAN with spin–orbit coupling", "program": "dft", "known_error": "In our tests on 11 semiconductors with no atom heavier than tellurium, r²SCAN's split-off energies were typically 5% under the measured ones (in Carrier and Wei, arXiv:cond-mat/0403409), while its gaps are usually too narrow, and its spin splittings have had only one test against measurement (Sakano et al., arXiv:1205.3005)."}, "notes": ["The bands, and so the gap, were made self-consistent with spin–orbit coupling, with no atom moved.", "Coordinates of k are in the reciprocal axes of the conventional cell.", "The remaining notes are on the crystal's structure and ground state.", "Without spin–orbit coupling, the gap in r²SCAN of a halide of Tl or Pb is typically about 10% too narrow.", "With spin–orbit coupling a gap in r²SCAN is usually too narrow, so it needn't be nearer the real one than the gap without."], "structure": {"cell": {"a": 8.469, "b": 8.418, "c": 7.039, "beta": 118.34}, "sites": [["Tl", "2a", 0, 0, 0], ["Tl", "4b", 0.0114, 0.2478, 0.4747], ["Ce", "2a", 0.4594, 0, 0.9393], ["F", "2a", 0.1537, 0, 0.7662], ["F", "2a", 0.3745, 0, 0.1943], ["F", "2a", 0.6051, 0, 0.7441], ["F", "4b", 0.1483, 0.326, 0.1605], ["F", "4b", 0.3731, 0.2278, 0.7479]], "relaxed_in": "r²SCAN", "starting_structure": "a calculated one from the Alexandria database"}, "values": {"r²SCAN_gap_without_the_coupling_eV": 1.83, "r²SCAN_gap_with_the_coupling_eV": 1.71, "valence_top_at": "zone-boundary point k = (0.5, 0.5, 0)", "conduction_bottom_at": "near k = (0, 0.5, 0.5)", "valence_spin_splitting_meV": 0, "valence_spin_splitting_coefficient_α_eV_Å": "under 0.05", "conduction_spin_splitting_meV": 12}, "ground_state": {"method": "r²SCAN", "program": "dft", "energy_above_hull_meV_per_atom": 0, "magnetic_order": "none"}, "notes_on_the_results": {"notes": ["Without the coupling, the conduction edge at Γ has three levels within 141 meV. With it, the second pair of levels there lies 152 meV higher than the first, and the third 207 meV higher. The closest fit to one threefold level has a split-off energy of 130 meV. That doesn't count as a value, since they may be unrelated f levels of Ce.", "Without the coupling, the valence edge isn't a threefold level that lies clear of the other bands, so it gets no split-off energy.", "Spins at the valence edge: the band's two branches lie within 1 meV of each other. Near the zone-boundary point k = (0.5, 0.5, 0) they have no splitting that is linear in k, or one with a coefficient under 0.05 eV Å. The fit gives about 0.018, which is too small to be resolved here.", "Spins at the conduction edge: the band's two branches lie 12 meV apart, with their spins roughly along [0 0 1]. The edge is a valley away from the k-points at which time reversal makes them meet, so it has no linear coefficient."]}, "run_times": {"this_property": ["r²SCAN+SOC single point with band energies (11 atoms, 45 k-points, with a search for the band edges over many further k-points): 1.7 min on 16 vCPUs (Intel Xeon)."]}}